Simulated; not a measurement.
{"formula": "TiPd3", "space_group": "P6_3/mmc", "property": "dilute substitutional solute", "of": {"solute": "Mn"}, "method": {"name": "r²SCAN supercell, relaxed in a fixed cell and corrected for its strain", "program": "dft", "known_error": "In pure non-magnetic metals, plain r²SCAN missed 22 measured heats of solution by 0.13 eV on average and up to 0.5, 32 changes of volume by 0.6 Å³ and up to 3.8, with transition metals' the worst, and 18 bindings with a vacancy by 0.07 eV and up to 0.2, and all three heats at saturation were 0.3 to 0.7 eV too high; no compound was checked."}, "notes": ["One atom of Mn took the place of one of Ti or Pd in a supercell of 48 atoms that repeats every 9.5 Å, and the atoms were relaxed in the fixed cell. Each of four unlike sites was calculated.", "An element's sites are numbered in the order in which the structure lists them."], "structure": {"cell": {"a": 5.506, "c": 8.993}, "sites": [["Ti", "2a", 0, 0, 0], ["Ti", "2c", "1/3", "2/3", 0.25], ["Pd", "6g", 0.5, 0, 0], ["Pd", "6h", 0.8336, 0.6672, 0.25]], "relaxed_in": "r²SCAN", "starting_structure": "a calculated one from the Materials Project"}, "values": {"replaces": "Ti", "site": ["Ti", "2c", "1/3", "2/3", 0.25], "heat_of_solution_from_its_element_eV": -1.69, "chemical_potential_of_the_replaced_atom_for_that_heat_from_its_element_eV": -2.16, "heat_of_solution_at_saturation_eV": -0.39, "change_of_volume_Å3_per_solute_atom": 0.3, "solute_moment_μB": 4.3}, "ground_state": {"method": "r²SCAN", "program": "dft", "energy_above_hull_meV_per_atom": 0, "magnetic_order": "none"}, "notes_on_the_results": {"notes": ["Its heat of solution on Ti2 is −1.69 eV, counted from antiferromagnetic δ-Mn (space group Im-3m, lower in r²SCAN than its usual form), so dissolving it gives off heat. That is for the growth of the host that favours the solute most, with a chemical potential, counted from the element at 0 K, of −2.16 eV for Ti, in equilibrium with solid TiPd₅ (structure by analogy). The heat would be −1.28 eV on Ti1, 0.07 eV on Pd2 and 0.14 eV on Pd1, in the growth that favours each. So those differences needn't be site preferences. The Mn prefers the site of Ti2 to that of Pd2 by 2.30 eV where the host is grown poorest in Ti, and the site of Ti2 to that of Pd2 by 0.14 eV where it is poorest in Pd. At saturation the heat on Ti2 is −0.39 eV, with chemical potentials, counted from the elements at 0 K, of −0.75 eV for Mn and −1.61 eV for Ti, in equilibrium with solid Ti₄MnPd₁₅ from Alexandria. That heat depends on how stable solid Ti₄MnPd₁₅ really is, for which only a predicted structure was used. With little or no cost even then, it may dissolve far beyond the dilute limit, or form a compound that isn't listed.", "With the Mn on Ti2, relaxing moves the nearest atoms: 12 Pd by 0.03 Å outwards. The Mn stays on the site, and as nearest neighbours has 12 Pd at 2.78 Å. By the cell's stress and the host's bulk modulus, each atom of Mn would swell the crystal by 0.3 Å³, or 2% of a mean atom's volume. The Mn has a moment of 4.31 μB. A real solute's may fluctuate or be screened, which this calculation can't show, and its size and heat depend on it. The cell has a net moment of 4.98 μB, along the solute's.", "On Ti1 the Mn would change the volume by +0.6 Å³, has a moment of 4.27 μB, and has 12 Pd at 2.78 Å. On Pd2 it would change the volume by +1.3 Å³, has a moment of 3.91 μB, and has 8 Pd at 2.67 to 2.74 Å and 4 Ti at 2.85 to 2.91 Å. On Pd1 it would change the volume by +1.2 Å³, has a moment of 3.93 μB, and has 8 Pd at 2.71 Å and 4 Ti at 2.85 Å.", "No site between the atoms was calculated. Each cell was relaxed again after the Mn had been pushed 0.3 Å off its place, so that no symmetry could hold it. That gained no more than 0.02 eV. A lower form may still have been missed. Zero-point motion and the entropy of vibrations are left out."]}, "run_times": {"this_property": ["Choice of a supercell: 2 s on 16 vCPUs (AMD EPYC).", "r²SCAN single point (16 atoms, 648 k-points): 96 s on 4 vCPUs (Intel Xeon Platinum 8175M).", "r²SCAN single point, 10 runs: from 15 s (16 atoms, 648 k-points) to 6.8 min (48 atoms, 6×6×6 k-mesh, spin-polarised) on 16 vCPUs (AMD EPYC), summing to 21 min.", "r²SCAN relaxation in a fixed cell, 16 runs (48 atoms, 25 k-points): from 16 s (4 steps) to 3.8 min (spin-polarised, 8 steps) on 16 vCPUs (AMD EPYC), summing to 23 min.", "Together these used 12 vCPU-hours.", "Its runs, timed or not, include those on the perfect crystal, but not any shared ones behind its elements' energies and its competing phases."]}}